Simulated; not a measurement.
{"formula": "Sr2Ca3Sb3", "space_group": "P6_3/mcm", "property": "Bader charges", "method": {"name": "r²SCAN+rVV10, with Bader's analysis of an all-electron density by linearised augmented plane waves (LAPW), on the structure that was relaxed by PAW", "program": "The DFT code, after a first analysis in the DFT code", "known_error": "LAPW is used since a first analysis by PAW showed a very flat density between the atoms. There a small change of the density can create, remove or multiply the electrons outside the atoms, and the DFT code warns that even a small error or strain can change an atom's charge by over 1 e. We give no figure for LAPW's own error, and these values are for one functional, one volume and one k-mesh, and for its default basis. A larger basis can still change or remove a faint maximum."}, "notes": ["A Bader charge is not an oxidation state: in a salt it's usually smaller, and in an alloy it also counts how the atoms share the space.", "Our own script averages the atoms' charges, and gives any maximum of the density on a bond between two like atoms of a non-metal or metalloid to those atoms.", "Electrons between the atoms, as in an electride, count as an atom's unless the density has a maximum there.", "The values leave out spin–orbit coupling."], "caution": "The crystal's structure or ground state is in some doubt; see the notes after the results.", "values": {"mean_charges_e": {"Sr": 1.34, "Ca": 1.31, "Sb": -2.14}, "mean_basin_volumes_Å3": {"Sr": 20.3, "Ca": 18.9, "Sb": 54.8}, "electrons_outside_the_atoms_per_formula_unit": 0.18}, "structure": {"cell": {"a": 9.183, "c": 7.298}, "sites": [["Sr", "4d", "1/3", "2/3", 0], ["Ca", "6g", 0.2512, 0, 0.25], ["Sb", "6g", 0.6153, 0, 0.25]], "relaxed_in": "r²SCAN+rVV10", "starting_structure": "a calculated one, made by putting other elements into a structure from the Materials Project or the Crystallography Open Database and relaxing it with the learned potential PET-OMat"}, "ground_state": {"method": "r²SCAN+rVV10", "program": "dft", "energy_above_hull_meV_per_atom": 27, "magnetic_order": "ferromagnetic", "kind_of_order_is_decided_in_this_method": false}, "notes_on_the_results": {"notes": ["The density has maxima away from the nuclei, whose 0.18 electrons per formula unit belong to no atom.", "Those maxima are faint: on the way to a nearby nucleus the density falls by at most 0.17%. The charges of a formula unit's atoms add up to the electrons outside the atoms, and so depend on them too.", "No other run in this record confirms LAPW's figures.", "The LAPW run was spin-polarised, and its cell of 16 atoms ended with an absolute magnetisation of 1.89 μB, for the first analysis's 1.89. Its warning lost_moment compares with the moments that it began with.", "The remaining notes are on the crystal's structure and ground state.", "The magnetic order is undecided, since a rougher run with opposed spins, which are slight within the atomic spheres, ended near or below parallel spins and wasn't followed up. DFT often gives a metal weak moments that the real one lacks, so this one's may not be real."]}, "run_times": {"this_property": ["r²SCAN+rVV10 single point with Bader charges (16 atoms, 252 k-points, spin-polarised): 66 s on 16 vCPUs (AMD EPYC).", "r²SCAN+rVV10 all-electron LAPW single point with Bader charges (16 atoms, 252 k-points, spin-polarised): 4.6 min on 4 vCPUs (Intel Xeon).", "Together these used 36 vCPU-minutes."]}}